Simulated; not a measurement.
{"formula": "Hf5Ge4", "space_group": "Pnma", "property": "lattice thermal conductivity", "of": {"temperature_K": 300}, "method": {"name": "the phonons' Boltzmann equation with three-phonon, four-phonon and isotope scattering but none by electrons, and wave-like tunnelling between branches, on forces from r²SCAN", "program": "The DFT code, phono3py 4.13 and FourPhonon 1.3, with our own scripts for the force constants", "known_error": "In our test on six metals, against the lattice's part in published calculations that have the electrons' scattering, three came within 15% and three were about 2 to 4 times too high, and four carbides and nitrides that we checked for their high values were 4 to 9 times too high."}, "notes": ["The conductivity is a mean over directions, for the perfect lattice as it is at 0 K, whether or not that survives to this temperature.", "The force constants were fitted to the forces in 40 randomly displaced supercells, without the long-range forces of Born charges, which need a gap.", "In r²SCAN the crystal has no gap, or one of under 0.1 eV. Heat that electrons carry, which is most of a good metal's, is left out, and so is their scattering of phonons. In our test, InAs, InSb and black phosphorus, whose calculated gaps are under 0.1 eV, came within 13% of their measured conductivities. Cu, TiC and θ-TaN came within 15% of the lattice's part in published calculations that have that scattering, but W was 4 times as high. Al was about 2 to 3.5 times as high as published even without it. TiN, HfN, TaC and NbC, which were checked for their high values, were 4 to 9 times as high as published lattice parts.", "The strongest bonds set the cubic forces' share, which says little of a loosely held atom.", "The carriers' medians are weighted by the heat that each mode carries, and that of the free path needn't be the product of the other two. These medians follow whichever modes still carry the heat, so more scattering can raise them.", "Branches are counted from the lowest at each wavevector.", "The phonons' mesh has 147 wavevectors, and a listed mode's share of the heat is that of all its equivalent wavevectors together. The modes nearest Γ also stand for the longer waves that the mesh misses, so their shares, and those of the lowest frequencies, depend on the mesh.", "Tunnelling between branches is in the conductivity, and is left out of the shares of the heat and of the medians.", "An element's sites are numbered in the order in which the structure lists them.", "The heat capacity and the diffusivity too are the vibrations' alone.", "The supercells' electrons are smeared by 0.2 eV, which weakens any anomaly that comes from the Fermi surface.", "Wavevectors q are in the reciprocal axes of the conventional cell.", "The values leave out spin–orbit coupling."], "caution": "Some of these results are doubtful; see the notes after them.", "values": {"conductivity_W_per_m_K": 3.5, "conductivity_by_axis_W_per_m_K": {"a": 3.6, "b": 3.4, "c": 3.4}, "isotopically_pure_conductivity_W_per_m_K": 3.5, "conductivity_in_100_nm_grains_W_per_m_K": 2.2, "conductivity_by_axis_within_one_100_nm_grain_W_per_m_K": {"a": 2.5, "b": 2.1, "c": 2.1}, "frequency_below_which_heat_is_carried_in_100_nm_grains_cm-1": {"50%": 52, "90%": 111}, "percent_of_heat_by_the_lowest_three_branches_in_100_nm_grains": 52, "lattice_thermal_diffusivity_mm2_per_s": 1.6, "isochoric_heat_capacity_MJ_per_m3_K": 2.12, "heat_carriers": {"median_free_path_nm": 56, "median_speed_km_per_s": 2.5, "median_lifetime_ps": 20, "percent_of_heat_capacity_that_carries_half_the_heat": 0.59}, "frequency_below_which_heat_is_carried_cm-1": {"50%": 45, "90%": 91}, "percent_of_heat_by_frequency_cm-1": {"0 to 40": 41, "40 to 60": 36, "60 to 80": 10, "80 to 100": 4, "100 to 120": 3, "120 to 140": 3, "over 140": 2}, "percent_of_heat_by_branch": {"1": 18, "2": 25, "3": 16, "4": 14, "5": 10, "6": 1, "7 to 108": 17}, "modes_that_carry_the_most_heat": [{"branch": 4, "at": "q = (0, 1/3, 0)", "equivalent_wavevectors": 2, "frequency_cm-1": 39, "speed_km_per_s": 4.4, "lifetime_ps": 40, "percent_of_heat": 4.6}, {"branch": 3, "at": "q = (0, 0, 1/7)", "equivalent_wavevectors": 2, "frequency_cm-1": 31, "speed_km_per_s": 4.4, "lifetime_ps": 53, "percent_of_heat": 4.3}, {"branch": 5, "at": "q = (0, 1/3, 1/7)", "equivalent_wavevectors": 4, "frequency_cm-1": 49, "speed_km_per_s": 4.2, "lifetime_ps": 22, "percent_of_heat": 3.3}, {"branch": 3, "at": "q = (1/7, 0, 0)", "equivalent_wavevectors": 2, "frequency_cm-1": 30, "speed_km_per_s": 4.3, "lifetime_ps": 42, "percent_of_heat": 3.3}, {"branch": 5, "at": "q = (1/7, 1/3, 1/7)", "equivalent_wavevectors": 8, "frequency_cm-1": 54, "speed_km_per_s": 3.6, "lifetime_ps": 17, "percent_of_heat": 3.2}, {"branch": 2, "at": "q = (1/7, 1/3, 1/7)", "equivalent_wavevectors": 8, "frequency_cm-1": 34, "speed_km_per_s": 2.5, "lifetime_ps": 29, "percent_of_heat": 2.8}, {"branch": 2, "at": "q = (0, 1/3, 1/7)", "equivalent_wavevectors": 4, "frequency_cm-1": 29, "speed_km_per_s": 2.6, "lifetime_ps": 46, "percent_of_heat": 2.8}, {"branch": 3, "at": "q = (1/7, 0, 1/7)", "equivalent_wavevectors": 4, "frequency_cm-1": 41, "speed_km_per_s": 3.9, "lifetime_ps": 24, "percent_of_heat": 2.8}], "heat_capacity_weighted_anharmonic_linewidth_percent_of_frequency": 0.79, "cubic_forces_at_classical_thermal_displacements_percent_of_harmonic": 13, "four_phonon_percent_of_heat_carrying_phonons_scattering": 3, "tunnelling_percent_of_conductivity": 5}, "structure": {"cell": {"a": 7.026, "b": 13.413, "c": 7.105}, "sites": [["Hf", "4c", 0.1837, 0.25, 0.0027], ["Hf", "8d", 0.0164, 0.0953, 0.3232], ["Hf", "8d", 0.1432, 0.6235, 0.1659], ["Ge", "4c", 0.0558, 0.25, 0.6127], ["Ge", "4c", 0.3228, 0.25, 0.3541], ["Ge", "8d", 0.1998, 0.0409, 0.9651]], "relaxed_in": "r²SCAN", "starting_structure": "a calculated one from the Materials Project"}, "ground_state": {"method": "r²SCAN", "program": "dft", "energy_above_hull_meV_per_atom": 0, "magnetic_order": "none"}, "notes_on_the_results": {"notes": ["Its phonons live so long that scattering by electrons, which is left out, may well dominate. So the conductivity may be several times too high, and fall too fast with temperature.", "The conductivity would be 3% higher without four-phonon scattering, and unchanged in the relaxation-time approximation.", "Our own correction for the longest sound waves, which phono3py's mesh samples poorly, gives 17% of the conductivity.", "The grains' walls are taken to scatter every phonon. The conductivity in grains includes 0.19 W/(m K) of tunnelling, which was calculated again with the walls' scattering added to the modes' widths. The values by axis within one grain include tunnelling.", "Tunnelling isn't calculated again for the mean values without four-phonon scattering and with one isotope of each element, but is held at 0.19 W/(m K).", "By the fitted force constants, the lowest optical mode at Γ is 43 cm⁻¹, moving the atoms mostly along a, with 77% of its kinetic energy on Hf (34% on Hf3 and 26% on Hf2) and 23% on Ge; and the lowest mode of the waves that double the cell, at q = (0, 1/2, 0), is 26 cm⁻¹, moving the atoms mostly along a, with 76% of its kinetic energy on Hf (31% on Hf3 and 29% on Hf2) and 24% on Ge (12% on Ge3). Under 40 cm⁻¹ the fit can be off by tens of cm⁻¹, and can hide a weak instability. A mode can be low because its atoms are heavy, so these shares needn't show which atom is held most loosely.", "A separate calculation of its harmonic spectrum, by frozen waves, found no imaginary mode at its own wavevectors."]}, "run_times": {"this_property": ["Drawing of randomly displaced supercells: 4 s on 4 vCPUs (AMD EPYC).", "r²SCAN single point, 44 runs: from 2.6 min (108 atoms, 12 k-points) to 13 min (180 atoms, 15 k-points) on 16 vCPUs, summing to 4.4 h.", "phono3py and FourPhonon, phonon Boltzmann transport with three-phonon scattering and randomly sampled four-phonon processes, after a fit of force constants to given forces (36 atoms, 147 three-phonon q-points): 6.9 min on 16 vCPUs (Intel Xeon).", "Together these used 72 vCPU-hours."]}}